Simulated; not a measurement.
{"formula": "VNi6Zn", "space_group": "P4/mmm", "property": "magnetocrystalline anisotropy and orbital moments", "method": {"name": "r²SCAN with spin–orbit coupling, in the projected form, by second variation, summed by tetrahedra, without the spins' canting", "program": "dft", "known_error": "On 20 ferromagnetic metals in our tests, given their measured structures and orders, it had the measured easy direction for 16 and the anisotropy constant within a factor of two for 10, but another order can reverse its sign. r²SCAN has no unique form for spins that can tilt. On 60 random magnets with small cells, in the DFT code but with smearing, older PAW data and coarser k-meshes, the spin–orbit part in its multicollinear form, which we trust less, differed from the projected form's by a median of 21%, and had the other sign for 6."}, "notes": ["The anisotropy is for 0 K, and includes the dipolar energy. We haven't tested the orbital moments against measurements."], "caution": "The crystal's structure or ground state is in some doubt; see the notes after the results.", "structure": {"cell": {"a": 3.532, "c": 6.979}, "sites": [["V", "1a", 0, 0, 0], ["Ni", "1c", 0.5, 0.5, 0], ["Ni", "1d", 0.5, 0.5, 0.5], ["Ni", "4i", 0, 0.5, 0.2448], ["Zn", "1b", 0, 0, 0.5]], "relaxed_in": "r²SCAN", "starting_structure": "a calculated one from the Alexandria database"}, "values": {"anisotropy_constant_MJ_per_m3": 0.037, "anisotropy_energy_meV_per_magnetic_atom": 0.0034, "easy_axis": "c", "direction_is_clear_of_the_k_point_error": true, "spin_magnetisation_T": 0.07, "orbital_moments_μB": {"spins along c": {"V": -0.002, "Ni1": 0.005, "Ni2": 0.018, "Ni3": 0.008}, "spins along a": {"V": -0.001, "Ni1": 0.003, "Ni2": 0.027, "Ni3": 0.008}}}, "ground_state": {"method": "r²SCAN", "program": "dft", "energy_above_hull_meV_per_atom": 0, "magnetic_order": "ferrimagnetic", "kind_of_order_is_decided_in_this_method": false}, "notes_on_the_results": {"notes": ["In the calculated order, spins are opposed in all of the Ni3–V pairs at 2.46 Å and in none of the Ni3–Ni3 pairs at 2.50 Å. An element's sites are numbered as they come in the structure. The real crystal's pattern can be another.", "Spin–orbit coupling is added to the collinear state by second variation. In r²SCAN the spin moments within atomic spheres are V −0.22, Ni1 0.09, Ni2 0.29, Ni3 0.14 μB. The magnetic atoms are taken to be those of V, Ni2 and Ni3.", "The easy axis is c. Spins at right angles to it, along a, cost 0.0034 meV per magnetic atom more, so K = 0.0374 MJ/m³, to within about 0.0154 from the k-points and how they are summed.", "In meV per magnetic atom, the energy along a less that along c is made of +0.0017 from spin–orbit coupling in second variation with smearing, +0.0018 from removing the smearing and −0.0001 from the dipolar fields between the atoms (without a sample's shape). Half the change in each element's spin–orbit energy is V −0.0002, Ni +0.0019, Zn −0.0001. That splits what two elements cause together equally between them, and would add up to the first part if second order were exact. The shares leave out what removing the smearing adds, so they are at best a rough guide to which element causes the anisotropy.", "Orbital moments are means over a site's atoms, projected on orthogonalised (Löwdin) atomic orbitals, in second variation, and positive where parallel to the atom's spin.", "The anisotropy field 2|K|/M would be 1.25 T and the hardness 2.89, but no field, magnetic hardness or energy product is given as a value where μ₀M is under 0.2 T.", "The dipolar part is summed over the spin density of the run without spin–orbit coupling. It leaves out each atom's field on itself, taking an atom to be all the points that lie nearest to it.", "In its projected form, r²SCAN sees the spin density only along the direction that is being tested, so a tilt of the spins away from that direction has no exchange field. Symmetry lets the spins cant when they lie along some of these directions. The projected form leaves out the energy of that canting, which can exceed the whole anisotropy, and reverse its sign.", "The finest k-mesh has 3,456 points. The directions' energies are summed on it by tetrahedra, which have no smearing but converge more slowly with the k-mesh. The density, the spin and orbital moments and the elements' shares have a Gaussian smearing of 0.1 eV. The PAW data and the cutoff, of 528 eV, are the defaults of the DFT code.", "The remaining notes are on the crystal's structure and ground state.", "The magnetic order is undecided, since the lowest states are too close to rank with confidence. DFT often gives a metal weak moments that the real one lacks, so this one's may not be real."]}, "run_times": {"this_property": ["r²SCAN single point (8 atoms, 432 k-points, spin-polarised): 16 s on 4 vCPUs (Intel Xeon).", "NumPy and SciPy, dipolar sum over the spin density: 4 s on 4 vCPUs (Intel Xeon).", "r²SCAN single point with force-theorem magnetic anisotropy, continued from the converged state (8 atoms, 432 k-points, 3,456-point k-mesh for the non-self-consistent bands, spin-polarised): 2.5 min on 4 vCPUs (Intel Xeon).", "Together these used 11 vCPU-minutes."]}}